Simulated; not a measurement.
{"formula": "InAl2As3", "space_group": "Cc", "property": "surface energy and band edges", "of": {"face": "(1 1 0)", "terminations": ["In, with As at 0.77 Å beneath it as cut", "As, with Al at 0.74 Å beneath it as cut"]}, "method": {"name": "r²SCAN+rVV10 on a slab", "program": "dft"}, "notes": ["The slab's two sides differ, so its energy and stress are their means, and any pair of numbers is in the order of the terminations.", "The slab is bare and stoichiometric. A learned potential (PET-OMat) chose its cut.", "The remaining notes are on the crystal's structure and ground state.", "The gap in r²SCAN+rVV10 is typically 20 to 30% too narrow, by our tests."], "caution": "Some of these results are doubtful; see the notes after them.", "values": {"mean_surface_energy_J_per_m2": null, "ionisation_energy_eV": null, "electron_affinity_eV": null}, "structure": {"cell": {"a": 7.094, "b": 12.304, "c": 7.09, "beta": 109.35}, "sites": [["In", "4a", 0, 0.0862, 0], ["Al", "4a", 0.0007, 0.2534, 0.5007], ["Al", "4a", 0.0006, 0.4172, 1], ["As", "4a", 0.1075, 0.4178, 0.3675], ["As", "4a", 0.1329, 0.2605, 0.8693], ["As", "4a", 0.1367, 0.0926, 0.3901]], "relaxed_in": "r²SCAN+rVV10", "starting_structure": "a calculated one from the Alexandria database", "slab": {"atoms": 36, "thickness_A": 17.6, "surface_cell": {"a": 7.09, "b": 7.1, "gamma": 99.5}}}, "ground_state": {"method": "r²SCAN+rVV10", "program": "dft", "energy_above_hull_meV_per_atom": 3, "magnetic_order": "none"}, "notes_on_the_results": {"notes": ["As cut, the slab has an electric field inside, from a polar cut or from charge that passes between its sides, and it wasn't relaxed. Another termination of this face needn't have one. Such a field tilts a slab's levels, and makes its energy depend on its thickness. So its figures are unreliable, and none is given as a value.", "The cut breaks 6.0 In–As (2.63 Å) and 4.0 Al–As (2.44 to 2.47 Å) bonds per nm², for the two new faces together."], "on_the_method": {"known_error": "None applies, since it gives no value."}}, "run_times": {"this_property": ["The learned potential PET-OMat, first guess at the structure, which DFT may not use (12 atoms): 8 s on 4 vCPUs (Intel Xeon).", "The learned potential PET-OMat, screening and relaxations of candidate slabs, 5 runs (at most 128 atoms): from 70 s (1 face) to 5.9 min (14 faces) on 16 vCPUs (AMD EPYC), summing to 12 min.", "r²SCAN+rVV10 relaxation in a fixed cell (24 atoms, 9 k-points, cell with vacuum, 4 steps): 99 s on 4 vCPUs (Intel Xeon Platinum 8259CL).", "r²SCAN+rVV10 relaxation in a fixed cell, 3 runs (cell with vacuum, 5 steps): from 37 s (36 atoms, 9 k-points) to 1.8 min (96 atoms, 4 k-points) on 16 vCPUs (AMD EPYC), summing to 3.2 min.", "r²SCAN+rVV10 single point, 7 runs: from 13 s (12 atoms, 36 k-points) to 23 s (12 atoms, 45 k-points) on 4 vCPUs, summing to 2.3 min.", "r²SCAN+rVV10 single point, 19 runs: from 19 s (36 atoms, 9 k-points, cell with vacuum) to 2.6 min (36 atoms, 64 k-points, cell with vacuum) on 16 vCPUs (AMD EPYC), summing to 18 min.", "r²SCAN+rVV10 single point with band energies, 2 runs (cell with vacuum): 42 s (36 atoms, 9 k-points, bands at 20 k-points) and 3.5 min (96 atoms, 4 k-points, bands at 12 k-points) on 16 vCPUs (AMD EPYC).", "r²SCAN+rVV10 single point with band energies, 2 runs (12 atoms, bands at 1 k-point): 14 s (3×3×3 k-mesh) and 16 s (36 k-points) on 4 vCPUs (AMD EPYC).", "HSE06 single point with band energies (12 atoms, 36 k-points, bands at 2 k-points): 38 s on 16 vCPUs (AMD EPYC).", "HSE06 single point, 2 runs (cell with vacuum): 3.4 min (24 atoms, 4 k-points) and 19 min (60 atoms, 2 k-points) on 16 vCPUs (AMD EPYC).", "Together these used 16 vCPU-hours.", "These runs were for 8 cuts of its faces together."]}}